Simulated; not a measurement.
{"formula": "Ba4Bi3FeO12", "space_group": "Im-3m", "property": "magnetocrystalline anisotropy and orbital moments", "method": {"name": "r²SCAN with spin–orbit coupling, by second variation with a local stand-in for r²SCAN's exchange–correlation kernel in the spins' response", "program": "dft", "known_error": "On 20 ferromagnetic metals in our tests, given their measured structures and orders, it had the measured easy direction for 15 and the anisotropy constant within a factor of two for 10, but another order can reverse its sign."}, "notes": ["The finest k-mesh has 125 points, with 170 empty bands and a smearing of 0.1 eV.", "By its cubic symmetry the crystal has no anisotropy of second order.", "The remaining notes are on the crystal's structure and ground state.", "r²SCAN+U can choose the wrong magnetic order, or give one to a crystal that really has none."], "caution": "The crystal's structure or ground state is in some doubt; see the notes after the results.", "values": {"anisotropy_constant_MJ_per_m3": null}, "structure": {"cell": {"a": 8.511}, "sites": [["Ba", "8c", 0.25, 0.25, 0.25], ["Bi", "6b", 0, 0.5, 0.5], ["Fe", "2a", 0, 0, 0], ["O", "12d", 0.25, 0, 0.5], ["O", "12e", 0.2424, 0, 0]], "relaxed_in": "r²SCAN+U (U = 2.5 eV on Fe)", "starting_structure": "a calculated one from the Alexandria database"}, "ground_state": {"method": "r²SCAN+U", "program": "dft", "energy_above_hull_meV_per_atom": 31, "magnetic_order": "ferromagnetic"}, "notes_on_the_results": {"notes": ["None of the figures below is given as a value, since it is an oxide or a halide that comes out as a metal, which is often false and then spoils the anisotropy.", "Spin–orbit coupling is added to the collinear state by second variation. In r²SCAN the spin moments within atomic spheres are Fe 3.72 μB. This calculation leaves out the U, so its moments and gap differ from the ground state's. The net spin moment gives μ₀M = 0.15 T.", "Orbital moments within atomic spheres, in second variation, with the spins along a, and positive where parallel to the atom's spin: Fe 0.025 μB.", "The remaining notes are on the crystal's structure and ground state.", "The crystal comes out as a metal with its U, which suits insulators: a U favours moments, and an order of charges or orbitals that would open a gap can be missed.", "Spin–orbit coupling takes the ground state's density of states at the Fermi level from 0.11 to 0.06 per eV per atom."]}, "run_times": {"this_property": ["r²SCAN single point with force-theorem magnetic anisotropy (20 atoms, 5×5×5 k-mesh, spin-polarised): 35 s on 16 vCPUs (AMD EPYC)."]}}